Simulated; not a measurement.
{"formula": "SnO2", "space_group": "P4_2/mnm", "property": "large polarons", "method": {"name": "r²SCAN, by Fröhlich's model and Feynman's solution of it, from the band masses, the Born charges and the vibrations at Γ", "program": "dft", "known_error": "In our tests on six simple semiconductors and halides, the electrons' coupling lay within 20% of the value that follows from measurements in five (listed by Devreese, arXiv:cond-mat/0004497) and was half of it in CuCl (whose measured phonon we took from memory), and holes, edges of d or f bands and compounds of Pb, Bi or Po weren't tested."}, "notes": ["Spin–orbit coupling is left out. Where the edge is made of the p, d or f levels of Sn, it can change a mass severalfold, and the other values change with the mass.", "Masses are in electron masses, at the polar phonons' energy from each band edge, and α is the Fröhlich coupling. The model leaves out short-range forces, which can trap a carrier whatever its α.", "The remaining notes are on the crystal's structure and ground state.", "The gap of an oxide of Zn, Cd, In or tetravalent Sn in r²SCAN is often half the real one."], "caution": "Some of these results are doubtful; see the notes after them.", "values": {"electron_frohlich_coupling": 1.01, "electron_polaron_binding_meV": 73, "electron_polaron_mass_m_e": 0.26, "hole_frohlich_coupling": 2.63, "hole_polaron_binding_meV": 196, "hole_polaron_mass_m_e": 2.6, "mean_longitudinal_polar_phonon_meV": 72}, "structure": {"cell": {"a": 4.76, "c": 3.201}, "sites": [["Sn", "2a", 0, 0, 0], ["O", "4f", 0.3059, 0.3059, 0]], "relaxed_in": "r²SCAN", "starting_structure": "a calculated one from the Materials Project"}, "ground_state": {"method": "r²SCAN", "program": "dft", "energy_above_hull_meV_per_atom": 0, "magnetic_order": "none"}, "notes_on_the_results": {"notes": ["ε∞ is 4.12 and ε₀ is 11.1, and 1/ε∞ − 1/ε₀, as a mean over directions, is 0.153. The longitudinal polar modes that screen most lie between 41 and 92 meV.", "Electrons, at Γ: the conductivity mass is 0.22, and α uses ⟨√m⟩² = 0.22. Summed over the polar modes, α is 1.01, and with a mean phonon of 72 meV the length √(ħ/2mω) is 15.6 Å. The polaron is bound by 73.0 meV, and its mass is 0.26.", "Holes, at Γ: the conductivity mass is 1.5, and α uses ⟨√m⟩² = 1.5. Summed over the polar modes, α is 2.63, and with a mean phonon of 72 meV the length √(ħ/2mω) is 5.9 Å. That is only a few atomic spacings, so the model's values are rough, and the carrier may well trap itself and hop. The polaron is bound by 196 meV, and its mass is 2.6.", "The remaining notes are on the crystal's structure and ground state.", "The crystal's relaxation began in space group Pnnm with 6 atoms in the primitive cell, and ended within 0.03 Å of the higher symmetry of space group P4_2/mnm."]}, "run_times": {"this_property": ["r²SCAN DFPT Γ-point phonons, permittivity and Born charges with their ground state (6 atoms, 192 k-points, 768-point k-mesh for the field's response in a reduced basis): 1.8 min on 16 vCPUs (AMD EPYC).", "r²SCAN single point with band energies (6 atoms, 128 k-points, bands at 56 k-points): 2 s on 4 vCPUs (AMD EPYC).", "Together these used 28 vCPU-minutes."]}}